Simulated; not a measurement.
{"material": "amorphous Si₄₉Al₃₃Y₁₈ oxynitride with 8% N", "family": "silicate, aluminate and oxynitride glasses", "design": {"Al": 33, "Mg": 0, "Sr": 0, "La": 0, "Y": 18, "Sc": 0, "Ta": 0, "Ti": 0, "nitrogen": 8}, "nominal_atomic_percent": {"Si": 18.3, "Al": 12.32, "Y": 6.72, "O": 57.65, "N": 5.01}, "method": "A learned potential (a NEP fitted to r²SCAN) cooled 16 melts of about 399 atoms from 3750 K at 7 K/ps in LAMMPS. Anions were kept from pairing in the melts, and any percentage of N in the name is of the anions. The densities and neighbours are the potential's, at 300 K, over the 16 that stayed amorphous. The mean coordination counts the anions around a cation, which lie within 2.4 Å of Al, 2.1 Å of Si and 3 Å of Y, or 0.1 Å more for nitrogen. The neighbours are counted in the same way. The rest are means over small cells, which the potential quenched faster. r²SCAN in the DFT code relaxed the atoms without spin, in a cell whose volume the potential had set, and HSE06 was run on the result. A gap lies between a cell's highest filled and lowest empty levels at Γ, so tail and defect states count. The formation energy is from the elements' crystals and O₂ and N₂ molecules, with no correction. The quench is many orders of magnitude faster than any real melt's, and the glass has no hydrogen or pores, so a deposited film may be denser or lighter. This composition may crystallise, unmix or lose nitrogen when it is really melted.", "check_against_measurements": {"summary": "This method's density was compared with 56 measurements on bulk silicate, aluminate and oxynitride glasses, of which 23 were new after the potential's last refit. It was 4% low on average and 11% low at worst, in the only glass with Ta, and a change between two glasses was off by 3.7% (root mean square). Only one glass had Ti, and every one with nitrogen also had Mg, Sr, Sc, Y or La. The number density is the same quantity over the known mean mass, so it has the same errors. No deposited film was compared, and nor was any gap, formation energy or coordination number.", "properties": {"density": {"bar": "met", "least_change_taken_as_resolved": "8%"}, "number density": {"bar": "met", "least_change_taken_as_resolved": "8%"}}}, "density_g_per_cm3": {"mean": 3.08, "standard_error": 0.013}, "atoms_per_nm3": {"mean": 76.101, "standard_error": 0.315}, "mean_coordination": {"mean": 4.547, "standard_error": 0.01}, "formation_energy_ev_per_atom": {"mean": -2.961, "standard_error": 0.008}, "r2scan_gap_ev": {"mean": 3.782, "standard_error": 0.112}, "hse06_gap_ev": {"mean": 4.728, "standard_error": 0.109}, "each_glass_density_g_per_cm3": [3.031, 3.035, 3.131, 3.082, 3.115, 3.068, 3.19, 3.101, 3.095, 3.042, 3.051, 2.995, 3.043, 3.057, 3.073, 3.173], "neighbours": {"Al": {"O": {"number": 3.912, "distance_angstrom": 1.801}, "N": {"number": 0.309, "distance_angstrom": 1.882}}, "Si": {"O": {"number": 3.461, "distance_angstrom": 1.638}, "N": {"number": 0.544, "distance_angstrom": 1.712}}, "Y": {"O": {"number": 6.242, "distance_angstrom": 2.391}, "N": {"number": 0.372, "distance_angstrom": 2.49}}}, "small_cells": {"asked": 6, "relaxed": 6, "with_hse06": 6, "whose_relaxation_ended_early": 0, "with_crystalline_order": 0}, "run_times": ["a learned potential's quench at 7 K/ps in LAMMPS, 4 melts to a run, 4 runs (399 atoms): 2,717 to 3,785 s each on 4 vCPUs (AMD EPYC, Intel Xeon).", "a learned potential's quench of 6 small cells in LAMMPS (83 atoms): 206 s on 4 vCPUs (AMD EPYC).", "r²SCAN relaxation, 6 runs (78 to 83 atoms): 23 to 108 s each on 16 vCPUs (AMD EPYC, Intel Xeon).", "r²SCAN single point, 6 runs (78 to 83 atoms): 9 to 13 s each on 16 vCPUs (Intel Xeon).", "HSE06 single point, 6 runs (78 to 83 atoms): 24 to 38 s each on 16 vCPUs (Intel Xeon)."]}